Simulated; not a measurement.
{"formula": "Hg3BeTe4", "space_group": "I-42m", "property": "spin–orbit splittings at the band edges", "method": {"name": "r²SCAN with spin–orbit coupling", "program": "dft", "known_error": "In our tests on 11 semiconductors with no atom heavier than tellurium, r²SCAN's split-off energies were typically 5% under the measured ones (in Carrier and Wei, arXiv:cond-mat/0403409), while its gaps are usually too narrow, and its spin splittings have had only one test against measurement (Sakano et al., arXiv:1205.3005)."}, "notes": ["The bands, and so the gap, were made self-consistent with spin–orbit coupling, with no atom moved.", "The remaining notes are on the crystal's structure and ground state.", "The ground state's two gaps alone don't show whether spin–orbit coupling has inverted the bands.", "With spin–orbit coupling a gap in r²SCAN+rVV10 is usually too narrow, unless the bands are inverted, so it needn't be nearer the real one than the gap without."], "caution": "Some of these results are doubtful; see the notes after them.", "structure": {"cell": {"a": 6.301, "c": 12.516}, "sites": [["Hg", "2a", 0, 0, 0], ["Hg", "4d", 0, 0.5, 0.25], ["Be", "2b", 0, 0, 0.5], ["Te", "8i", 0.2239, 0.2239, 0.386]], "relaxed_in": "r²SCAN+rVV10", "starting_structure": "a calculated one from the Alexandria database"}, "values": {"r²SCAN_gap_without_the_coupling_eV": 0.47, "r²SCAN_gap_with_the_coupling_eV": 0.22, "valence_top_at": "Γ", "conduction_bottom_at": "Γ", "valence_spin_splitting_meV": 2, "valence_spin_splitting_coefficient_α_eV_Å": 0.41, "conduction_spin_splitting_meV": 2, "conduction_spin_splitting_coefficient_α_eV_Å": 0.51}, "ground_state": {"method": "r²SCAN+rVV10", "program": "dft", "energy_above_hull_meV_per_atom": 14, "magnetic_order": "none"}, "notes_on_the_results": {"notes": ["In so narrow a gap the coupling may have inverted the bands, which this calculation doesn't check.", "r²SCAN's gap with the coupling, 0.22 eV, is well under HSE06's with spin–orbit coupling, 0.56, which can make the spin splittings many times too large.", "Without the coupling, the valence edge at Γ has three levels within 120 meV. With it, the second pair of levels there lies 74 meV lower than the first, and the third 844 meV lower. The closest fit to one threefold level has a split-off energy of 801 meV. That doesn't count as a value, since the coupling may have carried them past the other edge.", "Without the coupling, the conduction edge isn't a threefold level that lies clear of the other bands, so it gets no split-off energy.", "Spins at the valence edge: the band's two branches lie 1.6 meV apart. Near Γ they part by 2αk, with a linear coefficient α of 0.41 eV Å across [0 0 1] and next to nothing along it. The two branches carry next to no spin.", "Spins at the conduction edge: the band's two branches lie 1.9 meV apart. Near Γ they part by 2αk, with a linear coefficient α of 0.51 eV Å across [0 0 1] and next to nothing along it. The spins turn the opposite way to k as k goes round the point, in Dresselhaus's pattern. Their component along any one axis makes up at most 50% of their squared length, with each direction of k weighted by its splitting squared.", "The remaining notes are on the crystal's structure and ground state.", "In r²SCAN+rVV10, a gap as narrow as this crystal's is often half the real one, or less."]}, "run_times": {"this_property": ["r²SCAN single point, 2 runs (8 atoms): 7 s (36 k-points) and 10 s (147 k-points) on 4 vCPUs (AMD EPYC).", "r²SCAN single point with band energies, 2 runs (8 atoms, 5×5×5 k-mesh): 10 s (bands at 3 k-points) and 32 s (bands at 61 k-points) on 4 vCPUs (AMD EPYC).", "r²SCAN+SOC single point with band energies (8 atoms, 75 k-points, with a search for the band edges): 82 s on 16 vCPUs (AMD EPYC).", "Together these used 26 vCPU-minutes."]}}